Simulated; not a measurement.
{"formula": "Bi2AmO4At", "space_group": "P4/mmm", "property": "magnetic ordering temperature, exchange couplings and magnons", "method": {"name": "r²SCAN linear response, with a classical Monte Carlo", "program": "The DFT code and UppASD 6.0.2", "known_error": "Our tests had too few crystals with such spins to give its error, but a weak ferromagnet's temperature can be over ten times too high."}, "notes": ["These values belong to the calculated collinear order, which may well not be the real one, and another order would have others.", "The spins are turned slightly, with all the electrons free to relax, and the energy is mapped on E = −Σ J e·e over pairs of unit vectors, so a positive J favours parallel spins.", "The response is on a k-mesh of 486 points, with 172 empty bands and a smearing of 0.1 eV.", "The Curie–Weiss temperature is much rougher than an ordering temperature, and can have the wrong sign where couplings compete.", "The remaining notes are on the crystal's structure and ground state.", "Nearly all the compounds of Am and At from which the hull is built are copies of like elements' compounds, so a missing competing phase is likelier than usual.", "Spin–orbit coupling, left out unless a result names it, is strong in At. In our r²SCAN tests it raised four astatides' formation energies by 0.2 eV per At atom, lowered KAtF₄'s by as much, and narrowed the astatides' gaps by up to 0.9 eV.", "A partly filled 5f shell has several states in r²SCAN, and a calculation can end in one that is up to 0.1 eV per atom above the lowest, with another gap and another ranking of the magnetic orders. In our tests, r²SCAN's volumes for metals with moments on americium ran from 4 to 15% too large. In our tests against measurement, r²SCAN bound trivalent americium too weakly, by about 0.8 eV for each Am atom, and tetravalent by 0.4. So it can make americium divalent where it really isn't.", "The ground state's moments on americium are the spins alone, without the orbital moments that spin–orbit coupling brings. In trivalent americium, the usual kind, the orbital moment cancels the spin, so americium may really have no moment.", "DFT can miss strong correlation in the 5f bands of americium, so the real states at the Fermi level may be quite different.", "Without a U, r²SCAN can turn an insulating oxide or halide with moments into a metal.", "r²SCAN can give a metal moments that are too large, or that the real one lacks, and can choose the wrong order."], "caution": "Some of these results are doubtful; see the notes after them.", "values": {"neel_temperature_K": null}, "structure": {"cell": {"a": 3.978, "c": 9.888}, "sites": [["Bi", "2g", 0, 0, 0.2535], ["Am", "1c", 0.5, 0.5, 0], ["O", "4i", 0, 0.5, 0.1462], ["At", "1d", 0.5, 0.5, 0.5]], "relaxed_in": "r²SCAN", "starting_structure": "a guess, made by putting other elements into another crystal's structure, with its cell estimated from like compounds, by learned potentials and a fit to DFT's volumes"}, "ground_state": {"method": "r²SCAN", "program": "dft", "energy_above_hull_meV_per_atom": 0, "magnetic_order": "antiferromagnetic"}, "notes_on_the_results": {"notes": ["Because of the f moments of Am, none of the figures below is given as a value.", "An oxide or a halide without a gap is often a false metal, whose couplings can be far from the real crystal's.", "In this calculation it is a metal. Its spins are Am 5.98 μB, with what they induce around them. Spin–orbit coupling is left out, and the functional describes the f moments of Am badly, so what follows may be far from the truth.", "The chief couplings in meV, each with the first atom's number of such neighbours and how their spins lie: Am–Am −1.40 (4 at 3.98 Å, opposed), −0.19 (4 at 5.63 Å, parallel), +0.01 (8 at 8.89 Å, opposed).", "All of one atom's couplings add up to: Am +4.70 meV. In such a sum each counts as positive where it favours this order. The model fades them out between 7 and 14 Å, and each sum is of the faded ones, though the chief couplings are given whole. In the model, parallel spins lie 5.5 meV per spin above this order, with the structure held.", "In the model this order is stable against every small turn, so no spiral, canting or other order lies lower.", "In a classical Monte Carlo (UppASD) it orders at 7.3 K, against 18 K in mean field. In one direction its order has next to no stiffness, since its layers or chains are hardly coupled or since couplings cancel, and a lone layer or chain of such spins never quite orders. So the Monte Carlo's figure is only an estimate: the temperature at which the order spreads across the finite sample that was simulated, or across one of its layers. Whether and where the real crystal orders would depend on its anisotropy and on quantum fluctuations, which are left out. The Curie–Weiss temperature is −24 K.", "Magnons, by UppASD's linear spin-wave theory without anisotropy: their band is 1.6 meV wide, and long waves travel at 0.63 km/s in the fastest direction and 0.13 in the slowest. The higher magnons would be broadened by the electrons' spin flips.", "The remaining notes are on the crystal's structure and ground state.", "Spin–orbit coupling takes the ground state's density of states at the Fermi level from 0.03 to 0.14 per eV per atom."]}, "run_times": {"this_property": ["r²SCAN single point with exchange couplings (16 atoms, 486 k-points, spin-polarised): 47 min on 32 vCPUs (Intel Xeon).", "UppASD, classical Heisenberg Monte Carlo temperature scan with the model's ground state and spin waves (2 spins and 78 couplings per cell, supercells of some thousands of spins): 59 s on 16 vCPUs (AMD EPYC).", "Together these used 26 vCPU-hours."]}}